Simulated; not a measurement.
{"formula": "Cm4Si3S12", "space_group": "R3c", "property": "relaxed structure and formation energy", "method": {"name": "r²SCAN", "program": "dft", "known_error": "On compounds of Pa to Cm in our tests, with or without rVV10, it missed over 50 measured formation enthalpies by 0.07 to 0.08 eV per atom and 147 volumes by 2.2% on average."}, "notes": ["DFT took every step of the relaxation. No distortion of lower symmetry was looked for, except any that an order of spins or orbitals brings, so the crystal may be unstable against one.", "The values with spin–orbit coupling rest on a further run, with no atom moved and the spins started along c. All the others leave it out. With Pa to Cm we haven't tested the coupling's effect on the formation energy against measurement, and it can differ much between functionals and between programs.", "The hull is built from a list of measured and predicted phases of these elements, in the same method. Most of those were relaxed by a learned potential and then loosely by DFT, which in a few left the potential's cell as it was.", "In our tests the cohesive energies of Th to Cm missed by up to 1 eV per atom.", "The density takes Cm's mass number as 247.", "A label such as Cm1 counts that element's sites, in the structure's order.", "Nearly all the compounds of Cm from which the hull is built are copies of like elements' compounds, so a missing competing phase is likelier than usual.", "Curium has no stable isotope, so this crystal is radioactive.", "The gap in r²SCAN is typically 20 to 30% too narrow, by our tests.", "With spin–orbit coupling a gap in r²SCAN is usually too narrow, so it needn't be nearer the real one than the gap without.", "r²SCAN can choose the wrong magnetic order, or give one to a crystal that really has none."], "caution": "Some of these results are doubtful; see the notes after them.", "structure": {"cell": {"a": 19.104, "c": 7.869}, "sites": [["Cm", "6a", 0, 0, 0], ["Cm", "18b", 0.005, 0.2332, 0.2121], ["Si", "18b", 0.1474, 0.4673, 0.3275], ["S", "18b", 0, 0.2679, 0.8569], ["S", "18b", 0.0847, 0.2025, 0.5093], ["S", "18b", 0.1247, 0.0617, 0.7491], ["S", "18b", 0.1519, 0.3802, 0.1694]], "relaxed_in": "r²SCAN", "before_relaxation": {"source": "a guess, made by putting other elements into another crystal's structure, with its cell estimated from like compounds, by learned potentials and a fit to DFT's volumes", "space_group": "R3c", "cell": {"a": 19.062, "c": 7.861}, "sites": [["Cm", "6a", 0, 0, 0], ["Cm", "18b", 0.0045, 0.2315, 0.2029], ["Si", "18b", 0.1485, 0.4668, 0.3238], ["S", "18b", 0.0019, 0.27, 0.8489], ["S", "18b", 0.0828, 0.2001, 0.5043], ["S", "18b", 0.1251, 0.0612, 0.7516], ["S", "18b", 0.1548, 0.3797, 0.1688]]}}, "values": {"formation_energy_eV_per_atom": -1.569, "energy_above_hull_meV_per_atom": 12, "cohesive_energy_eV_per_atom": 4.97, "band_gap_eV": 2.41, "gap_is_direct": false, "least_direct_gap_eV": 2.48, "density_g_per_cm3": 5.84, "volume_Å3_per_atom": 21.82, "magnetic_order": "antiferromagnetic", "kind_of_order_is_decided_in_this_method": false, "net_moment_μB_per_formula_unit": 0.0, "formation_energy_with_spin_orbit_eV_per_atom": -1.553, "band_gap_with_spin_orbit_eV": 2.3, "dimensions_of_bonding": 3, "is_polar": true, "nearest_neighbours_Å": {"Si–S": 2.11, "Cm–S": 2.83}, "neighbours": {"Cm1": "9 S (3 at 2.85, 3 at 2.86 and 3 at 3.37 Å)", "Cm2": "8 S (7 at 2.83 to 3.00 and 1 at 3.56 Å) [1 more S at 3.70 Å]", "Si": "4 S (2 at 2.11, 1 at 2.12 and 1 at 2.16 Å) [SiS₄ tetrahedron, angles 102 to 122°]", "S1": "1 Si at 2.12 Å and 2 Cm at 2.84 and 2.88 Å", "S2 and S4": "1 Si at 2.11 Å and 3 Cm (2 at 2.83 to 3.00 and 1 at 3.37 to 3.56 Å)", "S3": "1 Si at 2.16 Å and 3 Cm (1 at 2.85, 1 at 2.86 and 1 at 2.87 Å)"}, "shortest_distances_of_other_pairs_Å": {"Cm–Si": 3.62, "Cm–Cm": 3.93}, "lowest_mixture_of_other_formulas": [{"formula": "Cm6Si4S17", "space_group": "P-1", "share_of_atoms": 0.947, "formation_energy_eV_per_atom": -1.609, "structure_is_by_analogy": true}, {"formula": "SiS2", "space_group": "Ibam", "share_of_atoms": 0.053, "formation_energy_eV_per_atom": -0.759, "structure_is_from": "the Materials Project"}], "energy_above_that_mixture_meV_per_atom": -5}, "notes_on_the_results": {"notes": ["Through its 9 S, Cm1 shares faces with 2 Cm, edges with 6 Cm and 3 Si, and corners with 3 Si. Through its 8 S, Cm2 shares edges with 4 Cm and 2 Si, and corners with 6 Cm and 4 Si. Through its 4 S, Si shares edges with 3 Cm, and corners with 5 Cm.", "The formation energy is relative to antiferromagnetic distorted double hcp Cm, diamond Si and orthorhombic S₈.", "The crystal lies 12 meV per atom above another structure of this formula, one built by analogy with a form of Gd₄Si₃S₁₂, in space group P2_1/c. That structure has a formation energy of −1.582 eV per atom and 24.1 Å³ per atom, and is listed with 76 atoms in its primitive cell. On its own mesh of k-points, that structure's gap is 2.5 eV in r²SCAN (a full calculation may find another magnetic order, and a gap that differs by about 1 eV).", "The relaxed crystal is itself among the listed phases, one built by analogy with a form of Ce₄Si₃S₁₂.", "The magnetic order is undecided, since the lowest states are too close to rank with confidence.", "The band gap is indirect, from a point near k = (0.14, 0.05, 0) to the zone-boundary point k = (0, 1, 0.5). The least direct gap lies at a point near k = (0.14, 0.05, 0). Here k is in the reciprocal axes of the conventional cell.", "Its band edges weren't searched for again with spin–orbit coupling, so its gap with that may be too wide."]}, "run_times": {"relaxation_and_ground_state": ["r²SCAN single point, 36 runs (spin-polarised): from 17 s (38 atoms, 7 k-points, light settings) to 11 min (38 atoms, 54 k-points) on 16 vCPUs, summing to 52 min.", "r²SCAN single point, 8 runs (38 atoms, spin-polarised, light settings): from 3.1 min (7 k-points) to 4.5 min (8 k-points) on 4 vCPUs (Intel Xeon), summing to 31 min.", "r²SCAN relaxation (38 atoms, 3×3×3 k-mesh, spin-polarised, 7 steps): 2.9 min on 16 vCPUs (AMD EPYC).", "r²SCAN single point with band energies, 4 runs (38 atoms, spin-polarised): from 3.0 min (7 k-points, bands at 21 k-points) to 16 min (54 k-points, bands at 84 k-points) on 16 vCPUs (Intel Xeon), summing to 37 min.", "r²SCAN+SOC single point with band energies (38 atoms, 7 k-points, bands at 21 k-points): 18 min on 16 vCPUs (Intel Xeon).", "Together these used 31 vCPU-hours."]}}